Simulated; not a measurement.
{"formula": "TiMo2AlC2", "space_group": "P6_3/mmc", "property": "electric field gradients and quadrupole couplings", "method": {"name": "r²SCAN", "program": "dft", "known_error": "In our tests on 74 crystals, 83 quadrupole couplings of various elements lay typically 10% from the measured ones, and within 25% four times in five, though small ones can be far off."}, "notes": ["The gradients are for atoms at rest. Vzz is the tensor's principal value of largest size. A coupling is the size of eQVzz/h, for the isotope's tabulated quadrupole moment Q (Stone, IAEA, INDC(NDS)-0833, 2021)."], "caution": "Some of these results are doubtful; see the notes after them.", "values": {"sites": {"Ti": {"Vzz_1e21_V_per_m2": 1.04, "asymmetry": 0.0, "isotope": "49Ti", "quadrupole_coupling_size_MHz": 6.2, "highest_NQR_line_MHz": 1.33}, "Mo": {"Vzz_1e21_V_per_m2": 2.25, "asymmetry": 0.0, "isotope": "95Mo", "quadrupole_coupling_size_MHz": 1.2, "highest_NQR_line_MHz": 0.359}, "Al": {"Vzz_1e21_V_per_m2": -4.07, "asymmetry": 0.0, "Vzz_axis": "along c", "isotope": "27Al", "quadrupole_coupling_size_MHz": 14.4, "highest_NQR_line_MHz": 4.33}, "C": {"Vzz_1e21_V_per_m2": -0.49, "asymmetry": 0.0}}}, "structure": {"cell": {"a": 2.988, "c": 18.741}, "sites": [["Ti", "2a", 0, 0, 0], ["Mo", "4f", "1/3", "2/3", 0.1336], ["Al", "2b", 0, 0, 0.25], ["C", "4f", "1/3", "2/3", 0.5684]], "relaxed_in": "r²SCAN", "starting_structure": "a calculated one from the Open Quantum Materials Database"}, "ground_state": {"method": "r²SCAN", "program": "dft", "energy_above_hull_meV_per_atom": 5, "magnetic_order": "none"}, "notes_on_the_results": {"notes": ["By Löwdin's projections, Al's p orbital along the axis of Vzz holds 0.94 electrons, and the two across it 0.65 each on average. These counts move charge from anions to cations, so they compare only between sites with like neighbours, and to about 0.03 electron. They can explain a change of tens of percent in a gradient, but no smaller one.", "At Ti, Mo and C, a coarser mesh of k-points may change the gradient by up to a quarter, or by 0.04 × 10²¹ V/m² where it is small."]}, "run_times": {"this_property": ["r²SCAN single point with electric field gradients (12 atoms, 1,764 k-points): 4 s on 16 vCPUs (AMD EPYC).", "r²SCAN single point with electric field gradients (12 atoms, 867 k-points): 9 s on 4 vCPUs (AMD EPYC).", "r²SCAN single point (12 atoms, 867 k-points): 12 s on 4 vCPUs (AMD EPYC).", "Together these used 2.5 vCPU-minutes."]}}